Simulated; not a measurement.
{"kind": "a ferroelectric domain wall's energy and its barrier to moving", "material": "InN", "phase": "wurtzite (P6₃mc), whose non-polar parent has flat hexagonal layers. That phase is assumed, and needn't be the stable one, nor switch in practice", "condition": "a bulk crystal strained across its polar axis, by +2% in both directions, with c relaxed, as in a film", "wall": "180° wall on (10-10), the zigzag inversion boundary IDB*", "method": "Plane-wave PAW DFT at 0 K, with no applied field and no zero-point energy, in our DFT code, whose builds are named with the runs below. The main method is r²SCAN+rVV10, on whose forces the structures were relaxed. The periodic cell has 36 sites and two walls, and is 28 Å long. Its first two vectors are the single domain's, and its third was free, under that domain's own stress, so that the energies are enthalpies. The two domains were joined at a plane and relaxed, from 3 starts. The learned potential PET-MAD then relaxed 15 shaken or shifted copies of one wall, and found no other low form that passed our tests. The step is a climbing elastic band of 7 images, on which one wall moves by 3.13 Å to its next like place, everywhere at once. PET-MAD relaxed 4 starting paths, and DFT 1 of them, with steps that the potential proposed. All that was done again in r²SCAN and PBEsol, each from its own relaxed crystal. The values in LDA and HSE06 are single points on the main method's structures, stretched to each one's own lattice, which tend to agree better than separate relaxations would. Our DFT code's energies are on a 3×5×1 k-mesh through Γ, where the relaxations had it shifted, at a cutoff of 540 eV (510 in HSE06). Its search for lower electronic states was on for each of those points. They began as closed shells, and all of the main method's were also tested with spin. A real wall moves far more easily, by small nuclei and with the help of heat.", "numerical_checks": "In a few early wurtzites and PbTiO₃, VASP's wall energies and barriers on the same structures lay within 3% of these. In 19 walls a search three times as wide changed no energy by over 0.1%, and lowered no barrier by over 3.4 mJ/m² (7%). In short cells of 17 wurtzites and PbTiO₃ the RPA's wall energies lay 3 to 14% over r²SCAN's, and its barriers within 9%. In AgI, CuI and CuBr its energies were 25 to 290% higher, and its barriers up to 41%. In nine fluorites its energies lay within 3%, but for the Pbca wall's, which were about 10 mJ/m² (35 to 71%) lower, and its barriers were up to 54% higher. In longer cells GaN's values moved by under 1%, and the energy and barrier of PbTiO₃'s 90° wall by 1.5 and 11%.", "series": ["The 180° wall on (10-10), the zigzag inversion boundary IDB*, in bulk InN that is strained across its polar axis, changing the biaxial strain"], "lab_check": "No measured barrier or binding energy was found, nor any directly measured wall energy, so those are unchecked. The main method met five of six marks on walls' structure and gap, which were set beforehand. At GaN's (10-10) wall one domain's Ga layers lie 7.5 pm along c from the other's N layers, against a measured 8 ± 1 (7% less), and the wall expands by 4.7 pm, against 0 ± 4, which is the miss (1.7% of the planes' spacing; Labat et al., doi:10.1021/acsnano.5b03857). That plane is lower than (11-20), as is seen. The gap there is unchanged within 0.4%, where luminescence suggests a fall of 0.55% (arXiv:1607.04036). That met its mark only barely, so small changes of a gap shouldn't be trusted. In GaN with 31% Sc, the steps between facing columns are 2% larger for the metals, and 15% smaller for N, than those imaged in a film that its authors modelled at that share (arXiv:2312.08645).", "doubts": ["Some of these results are doubtful; see the notes after them."], "wall_energy_mJ_per_m2": {"r²SCAN+rVV10": 200.0, "r²SCAN": 185.4, "PBEsol": 181.5, "LDA": 199.9, "HSE06": 180.1}, "barrier_to_one_step_mJ_per_m2": {"r²SCAN+rVV10": 280.9, "r²SCAN": 281.7, "PBEsol": 278.2, "LDA": 295.3, "HSE06": 290.9}, "agreement": "The methods agree on the sign of the wall's energy, and span 10% of the largest value. The methods agree on the sign of the barrier, and span 6% of the largest value.", "frame": "The wall lies in the xy plane, with the domain A above it and B below, and a step moves it upwards, so that B grows. From the non-polar parent, A's cations are shifted against its anions towards +x, and B's towards −x, and at a 90° wall both towards +z as well. A row is a line of atoms along x.", "in_r²SCAN+rVV10": {"single_domain": {"lattice_Å": {"a": 3.608, "c": 5.608}, "tensile_stress_GPa": {"a": 4.9, "c": 0.0}}, "expansion_across_the_wall_pm": 6, "offset_of_A's_cation_lattice_from_B's_along_x_and_y_pm": [63, 0], "rows_across_the_wall": {"columns": "element, height above the wall (Å), shift along x (Å) from the middle of its three anions in the basal plane and the two along c", "rows": ["In -5.2 -0.629", "In -4.2 -0.633", "In -2.1 -0.621", "In -1.0 -0.477", "In 1.0 0.477", "In 2.1 0.621", "In 4.2 0.634", "In 5.2 0.628", "In 7.3 0.630"]}, "bonds_and_charges": {"about": "An ion's neighbours are the counter-ions within 1.27 times the mean of its three shortest bonds.", "in_a_domain": {"In": {"ions_by_number_of_neighbours": {"4": 2}, "shortest_mean_longest_bond_Å": [2.175, 2.176, 2.177], "least_and_most_Bader_charge": [1.55, 1.55]}, "N": {"least_and_most_Bader_charge": [-1.55, -1.55]}}, "within_2.9_Å_of_the_wall": {"In": {"ions_by_number_of_neighbours": {"4": 4}, "shortest_mean_longest_bond_Å": [2.16, 2.175, 2.217], "least_and_most_Bader_charge": [1.54, 1.56]}, "N": {"least_and_most_Bader_charge": [-1.56, -1.55]}}, "the_same_at_the_top_of_the_step": {"In": {"ions_by_number_of_neighbours": {"4": 3}, "shortest_mean_longest_bond_Å": [2.13, 2.206, 2.674], "least_and_most_Bader_charge": [1.53, 1.56]}, "N": {"least_and_most_Bader_charge": [-1.57, -1.54]}}}, "step": {"wall's_area_in_the_cell_Å2": 20.2, "images'_energies_meV": [0, 18, 150, 300, 353, 305, 353, 185, 0], "share_of_the_step's_dipole_by_formal_charges": [0.0, 0.04, 0.13, 0.23, 0.33, 0.52, 0.67, 0.85, 1.0], "furthest_move": "N, by 0.62 Å", "order": "The cell's 2 moving rows go one after another."}}, "in_r²SCAN": {"lattice_Å": {"a": 3.618, "c": 5.629}, "tensile_stress_GPa": {"a": 4.9, "c": 0.0}}, "in_PBEsol": {"lattice_Å": {"a": 3.608, "c": 5.62}, "tensile_stress_GPa": {"a": 4.7, "c": 0.0}}, "band_edges": {"about": "On the k-mesh, with the potentials lined up in the middles of the domains.", "r²SCAN+rVV10": {"gap_of_a_single_domain_eV": 0.117, "gap_of_the_cell_with_walls_eV": 0.009, "shifts_of_its_valence_and_conduction_edges_eV": [0.08, -0.03]}, "HSE06": {"gap_of_a_single_domain_eV": 0.626, "gap_of_the_cell_with_walls_eV": 0.641, "shifts_of_its_valence_and_conduction_edges_eV": [0.0, 0.02]}}, "structure_in_r²SCAN+rVV10": {"about": "The atoms within 5.5 Å of the plane where the domains were joined, in Å.", "cell": [[5.608, 0.0, 0.0], [0.0, 3.608, 0.0], [0.001, 1.807, 28.25]], "atoms": ["In -0.316 1.805 -5.229", "N 3.118 1.805 -5.234", "In 2.485 0.001 -4.199", "N 0.312 0.001 -4.190", "In -0.313 0.001 -2.098", "N 3.123 0.000 -2.114", "In 2.514 1.805 -1.089", "N 0.297 1.805 -1.079", "In 0.288 1.804 1.102", "N 2.505 1.805 1.093", "In 3.114 3.609 2.112", "N -0.321 3.609 2.128", "In 0.316 3.609 4.212", "N 2.488 3.609 4.204", "In 3.115 1.805 5.244", "N -0.317 1.805 5.248"]}, "notes_on_the_results": {"doubts": ["In r²SCAN+rVV10 the filled and empty levels of one structure lie only 0.01 eV apart, so its charges may not be where they are named.", "In LDA the filled and empty levels of one structure lie only 0.05 eV apart, so its charges may not be where they are named.", "In r²SCAN the filled and empty levels of one structure lie only 0.01 eV apart, so its charges may not be where they are named.", "In PBEsol the filled and empty levels of one structure lie only 0.05 eV apart, so its charges may not be where they are named."]}, "run_times": ["r²SCAN+rVV10 relaxation of the unit cell in our DFT code, with starts or steps proposed by the learned potential PET-MAD, and its Berry phases, 2 runs (4 atoms): 31 to 42 s each on 8 vCPUs (AMD EPYC).", "r²SCAN+rVV10 relaxations and elastic bands of a clean wall in our DFT code, with starts or steps proposed by the learned potential PET-MAD (36 atoms): 261 s on 16 vCPUs (AMD EPYC).", "r²SCAN+rVV10 single points in our DFT code, with a search for lower electronic states (36 atoms): 275 s on 16 vCPUs (Intel Xeon).", "LDA relaxation of the unit cell in our DFT code, with starts or steps proposed by the learned potential PET-MAD (4 atoms): 38 s on 8 vCPUs (AMD EPYC).", "LDA relaxation of the unit cell in our DFT code, with starts or steps proposed by the learned potential PET-MAD, and its Berry phases (4 atoms): 46 s on 8 vCPUs (AMD EPYC).", "LDA single points in our DFT code, with a search for lower electronic states (36 atoms): 25 s on 16 vCPUs (Intel Xeon).", "HSE06 relaxation of the unit cell in our DFT code, with starts or steps proposed by the learned potential PET-MAD, 2 runs (4 atoms): 29 to 42 s each on 8 vCPUs (AMD EPYC).", "HSE06 single points in our DFT code, with a search for lower electronic states (36 atoms): 18 s on one H200.", "r²SCAN relaxation of the unit cell in our DFT code, with starts or steps proposed by the learned potential PET-MAD, and its Berry phases, 2 runs (4 atoms): 30 to 48 s each on 8 vCPUs (AMD EPYC).", "r²SCAN relaxations and elastic bands of a clean wall in our DFT code, with starts or steps proposed by the learned potential PET-MAD (36 atoms): 232 s on 16 vCPUs (AMD EPYC).", "r²SCAN single points in our DFT code, with a search for lower electronic states (36 atoms): 27 s on 16 vCPUs (AMD EPYC).", "PBEsol relaxation of the unit cell in our DFT code, with starts or steps proposed by the learned potential PET-MAD (4 atoms): 35 s on 8 vCPUs (AMD EPYC).", "PBEsol relaxation of the unit cell in our DFT code, with starts or steps proposed by the learned potential PET-MAD, and its Berry phases (4 atoms): 49 s on 8 vCPUs (AMD EPYC).", "PBEsol relaxations and elastic bands of a clean wall in our DFT code, with starts or steps proposed by the learned potential PET-MAD (36 atoms): 202 s on 16 vCPUs (AMD EPYC).", "PBEsol single points in our DFT code, with a search for lower electronic states (36 atoms): 21 s on 16 vCPUs (AMD EPYC)."]}